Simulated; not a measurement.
{"formula": "Fe3CoB4", "space_group": "Pm", "property": "altermagnetism and spin splitting", "method": {"name": "r²SCAN", "program": "dft", "known_error": "Its classing of a given order agreed with a second analysis for all 137 antiferromagnets in our tests, so it is as sure as the calculated order and structure."}, "notes": ["In the calculated order, spins are parallel out to 2.83 Å, and opposed in all of the Fe1–Fe2 pairs at 2.92 Å and in none of the Fe1–Fe1 pairs at 2.95 Å. An element's sites are numbered as they come in the structure. The real crystal's pattern can be another.", "The remaining notes are on the crystal's structure and ground state.", "r²SCAN puts the magnetic metals Cr, Fe and Co too low in energy beside many of their compounds, so one that has been made can seem unstable, most of all where that element is among its competing phases.", "r²SCAN can give a metal moments that are too large, or that the real one lacks, and can choose the wrong order."], "values": {"is_altermagnet": false, "largest_spin_moment_within_a_sphere_μB": 2.12}, "structure": {"cell": {"a": 4.012, "b": 2.949, "c": 5.389, "beta": 90.88}, "sites": [["Fe", "1a", 0, 0, 0], ["Fe", "1a", 0.2509, 0, 0.5112], ["Fe", "1b", 0.4905, 0.5, 0.8672], ["Co", "1b", 0.751, 0.5, 0.3609], ["B", "1a", 0.498, 0, 0.1586], ["B", "1a", 0.7544, 0, 0.6405], ["B", "1b", 0.2572, 0.5, 0.2259], ["B", "1b", 0.9825, 0.5, 0.715]], "relaxed_in": "r²SCAN", "starting_structure": "a calculated one from the Open Quantum Materials Database"}, "ground_state": {"method": "r²SCAN", "program": "dft", "energy_above_hull_meV_per_atom": 30, "magnetic_order": "antiferromagnetic"}, "notes_on_the_results": {"notes": ["It isn't an altermagnet, since a translation takes one spin's atoms to the other's, which makes the two spins' bands the same at every k-point. None of the orders that were searched is one."]}}